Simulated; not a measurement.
{"formula": "Ca3Mg2Pt3", "space_group": "P6_3/mcm", "property": "relaxed structure and formation energy", "method": {"name": "r²SCAN", "program": "our DFT code", "known_error": "On alloys and other crystals with few anions or none in our tests, it missed measured formation enthalpies by 0.05 eV per atom and volumes by 1.5% on average. Its competing phases and elements may have used any of our builds. Put on one zero, their energies agreed within 0.13 meV per atom in nine of ten, but about one magnetic run in fifty ended in another state."}, "notes": ["A learned potential took the relaxation's first steps, and DFT finished it. No distortion of lower symmetry was looked for, except any that an order of spins or orbitals brings, so the crystal may be unstable against one.", "The values with spin–orbit coupling rest on a further run, with no atom moved. All the others leave it out. In our tests on six compounds, our DFT code and VASP differed by 0.01 eV per atom on average in the coupling's effect on the formation energy.", "The hull is built from a list of measured and predicted phases of these elements, in the same method. Most of those were relaxed by a learned potential and then loosely by DFT, which in a few left the potential's cell as it was.", "In our tests the cohesive energies of 22 transition metals missed by 0.4 eV per atom on average, and a compound carries its elements' errors in proportion.", "The states at the Fermi level are averaged over about 0.1 eV.", "The formation energy is relative to fcc Ca, hcp Mg and fcc Pt.", "Our list of phases has no other structure of this formula, so none was compared."], "values": {"formation_energy_eV_per_atom": -0.825, "energy_above_hull_meV_per_atom": 86, "cohesive_energy_eV_per_atom": 4.16, "band_gap_eV": 0.0, "states_at_fermi_level_per_eV_per_atom": 0.31, "unenhanced_sommerfeld_coefficient_mJ_per_K2_per_mol_of_atoms": 0.73, "density_g_per_cm3": 7.2, "volume_Å3_per_atom": 21.74, "magnetic_order": "none", "formation_energy_with_spin_orbit_eV_per_atom": -0.78, "band_gap_with_spin_orbit_eV": 0.0, "states_at_fermi_level_with_spin_orbit_per_eV_per_atom": 0.31, "dimensions_of_bonding": 3, "is_polar": false, "nearest_neighbours_Å": {"Ca–Pt": 2.77, "Mg–Mg": 2.91}, "neighbours": {"Ca": "5 Pt (1 at 2.77, 2 at 2.92 and 2 at 3.10 Å) and 4 Mg at 3.40 Å", "Mg": "2 Mg at 2.91 Å, 6 Pt at 2.93 Å and 6 Ca at 3.40 Å", "Pt": "5 Ca (1 at 2.77, 2 at 2.92 and 2 at 3.10 Å), 4 Mg at 2.93 Å and 2 Pt at 3.37 Å"}, "shortest_distances_of_other_pairs_Å": {"Ca–Ca": 3.66}, "lowest_mixture_of_other_formulas": [{"formula": "Ca2MgPt2", "space_group": "Immm", "share_of_atoms": 0.625, "formation_energy_eV_per_atom": -0.936, "structure_is_from": "the Materials Project"}, {"formula": "CaMgPt", "space_group": "Pnma", "share_of_atoms": 0.375, "formation_energy_eV_per_atom": -0.872, "structure_is_by_analogy": true}], "energy_above_that_mixture_meV_per_atom": 86}, "structure": {"cell": {"a": 8.309, "c": 5.817}, "sites": [["Ca", "6g", 0.2682, 0, 0.25], ["Mg", "4d", "1/3", "2/3", 0], ["Pt", "6g", 0.6021, 0, 0.25]], "relaxed_in": "r²SCAN", "before_relaxation": {"source": "a calculated one from the Alexandria database", "space_group": "P6_3/mcm", "cell": {"a": 8.36, "c": 5.832}, "sites": [["Ca", "6g", 0.266, 0, 0.25], ["Mg", "4d", "1/3", "2/3", 0], ["Pt", "6g", 0.601, 0, 0.25]]}}, "notes_on_the_results": {"notes": ["No lower state came from starting with parallel spins."]}, "run_times": {"relaxation_and_ground_state": ["The learned potential PET-MAD, first guess at the structure, which DFT may not use (16 atoms): 15 s on 4 vCPUs (AMD EPYC).", "Our DFT code, r²SCAN single point, 5 runs (16 atoms): from 19 s (150 k-points, light settings) to 43 s (150 k-points, spin-polarised, light settings) on 4 vCPUs (Intel Xeon), summing to 2.6 min.", "Our DFT code, r²SCAN relaxation (16 atoms, 175 k-points, 4 steps): 11 s on 16 vCPUs (Intel Xeon).", "Our DFT code, r²SCAN single point with band energies, 2 runs (16 atoms, 175 k-points): 18 s (bands at 78 k-points) and 21 s (bands at 212 k-points) on 16 vCPUs (Intel Xeon).", "Our DFT code, r²SCAN single point with band energies, 2 runs (16 atoms, 175 k-points): 23 s (bands at 12 k-points) and 33 s (bands at 9 k-points) on 4 vCPUs (Intel Xeon).", "Our DFT code, r²SCAN single point with density of states (16 atoms, 80 k-points, 640-point k-mesh for the density of states): 11 s on 16 vCPUs (Intel Xeon).", "Our DFT code, r²SCAN+SOC single point with density of states (16 atoms, 80 k-points, 640-point k-mesh for the density of states): 53 s on 16 vCPUs (Intel Xeon).", "Together these used 45 vCPU-minutes."]}}